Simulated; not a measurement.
{"material": "Ir(111) on PbWO₄(101) (scheelite structure)", "family": "metal films on oxides and halides", "design": {"metal": "Ir(111)", "substrate": "PbWO4(101)"}, "interface": "Ir(111) on PbWO₄(101) (scheelite structure)", "metal_structure": "fcc", "model": "A clean film on a clean face, at 0 K. It is strained to a common cell with at least six of its atoms to a layer, and never to a smaller one or a multiple of that, even where the two lattices match, so it usually meets the face at many different sites. The work of adhesion is the work to part them, or twice the metal's surface energy if that is less. The contact angle follows from it by the Young–Dupré equation.", "method": "r²SCAN+rVV10 with PAW at 450 eV, in the DFT code. The learned potential PET-MAD searched for the face's reconstruction and the film's placing, and DFT relaxed the lowest that it found, with the ceramic's lower half held and the film's outer layers rigid. There is no dipole correction. Each material's crystal and surface energy, and an insulator's band edges, were calculated once beforehand, and aren't among this design's timed runs.", "check_against_measurements": {"summary": "The work of adhesion was compared with published wetting, mostly read at second hand (Harding 1970, Ogino 1973, Li 1992, Gladkikh 2015, and others). Nearly all is of liquid drops, whose works were divided by 0.78, the median ratio of the liquids' measured tensions to the calculated surface energies. On 46 pairs, changes were 0.73 J/m² off, against 0.84 for predicting none, but changes of substrate alone were no better than predicting none, and Fe, Co and Ni on silica came out about 1 J/m² too low. So the least change is supported only for a change of metal. A single contact angle, fitted to all pairs, does better, at 0.60. Pairs that reacted in the laboratory were left out, though some are allowed here, such as Ti on MgO. The angle was not scored, and the height and the barrier are unchecked. Three pairs that were found later, on Y₂O₃ and BaTiO₃, were missed by 0.4 to 0.6 J/m², and leave those figures nearly as they are. Only 16 of the listed crystals were compared, so the rest are unchecked, as are films of Sb, Bi and compounds.", "properties": {"work of adhesion": {"bar": "missed, with an error in a change of 0.73 J/m² where at most 0.45 was allowed, and 73% of signs right where 80% were needed", "least_change_taken_as_resolved": "0.8 J/m²"}}, "failed": {"a work of adhesion's change between two substrates": "an error in a change of 0.68 J/m², against a bar of 0.45 and 0.60 for predicting no change"}}, "warnings": ["There is no Hubbard U, and no spin unless the metal is a magnet, so electrons that pass to the oxide's cations are poorly described.", "There is no spin–orbit coupling, which weakens the bonds of metallic bismuth, and lowers the conduction edge of a compound of lead or bismuth."], "work_of_adhesion_J_per_m2": 0.74, "work_to_part_J_per_m2": 0.74, "work_to_part_before_sides_relax_J_per_m2": 0.93, "work_to_part_by_PET_MAD_J_per_m2": 0.44, "given_back_as_sides_relax_J_per_m2": {"film": 0.04, "ceramic": 0.15}, "contact_angle_degrees": 138, "metal_surface_energy_J_per_m2": 2.91, "ceramic_surface_energy_mean_of_both_faces_J_per_m2": 0.5, "first_layer_above_highest_ceramic_atom_angstrom": 2.22, "first_layer_to_nearest_ceramic_atom": {"Ir–Pb": {"least_angstrom": 2.75, "mean_angstrom": 3.54, "film_atoms": 17, "film_atoms_near_the_least": 4, "near_means_within_angstrom": 0.35}, "Ir–O": {"least_angstrom": 2.15, "mean_angstrom": 3.15, "film_atoms": 17, "film_atoms_near_the_least": 3, "near_means_within_angstrom": 0.35}, "Ir–W": {"least_angstrom": 3.66, "mean_angstrom": 4.3, "film_atoms": 17, "film_atoms_near_the_least": 6, "near_means_within_angstrom": 0.35}}, "in_the_top_angstrom_of_a_cell_of_the_bare_face": "3 O and 1 Pb", "area_angstrom2": 107.3, "film_principal_strains": [0.0077, -0.0161], "angle_as_laid_between_film_shortest_in_plane_bond_and_face_shortest_repeat_degrees": 25.7, "k_mesh": [4, 2, 1], "electron_barrier_with_HSE06_edges_eV": 2.29, "ceramic_HSE06_gap_on_its_mesh_eV": 4.36, "barrier_range_over_the_middle_atoms_eV": 0.4, "barrier_definition": "The bulk's HSE06 conduction edge, lined up on the electrostatic potential at the slab's middle atoms, less the slab's r²SCAN+rVV10 Fermi level. The range is the span of those atoms' line-ups. That span is between single sites of a thin, relaxed slab, and isn't the mean's error. In 173 test designs the innermost atoms alone moved the mean by at most about 0.25 eV.", "bulk_HSE06_and_r2SCAN_edges_seconds_on_16_CPUs": 376, "crystals": ["PbWO₄ is indexed in I41/a, with a = 5.452 Å, c = 11.933 Å, as DFT relaxed it. It started from the Crystallography Open Database's entry 9009813, which PET-MAD relaxed first."], "structure_relaxed_by_PET_MAD": {"cell_angstrom": [[-5.011, 5.035, 0.0], [-11.289, -10.07, 0.0], [0.0, 0.0, 28.731]], "elements": ["Pb", "Pb", "Pb", "O", "O", "O", "O", "O", "O", "O", "O", "O", "W", "W", "W", "O", "O", "O", "O", "O", "O", "W", "W", "W", "O", "O", "O", "O", "O", "O", "O", "O", "O", "Pb", "Pb", "Pb", "Pb", "Pb", "Pb", "O", "O", "O", "O", "O", "O", "O", "O", "O", "W", "W", "W", "O", "O", "O", "O", "O", "O", "W", "W", "W", "O", "O", "O", "O", "O", "O", "O", "O", "O", "Pb", "Pb", "Pb", "Ir", "Ir", "Ir", "Ir", "Ir", "Ir", "Ir", "Ir", "Ir", "Ir", "Ir", "Ir", "Ir", "Ir", "Ir", "Ir", "Ir", "Ir", "Ir", "Ir", "Ir", "Ir", "Ir", "Ir", "Ir", "Ir", "Ir", "Ir", "Ir", "Ir", "Ir", "Ir", "Ir", "Ir", "Ir", "Ir", "Ir", "Ir", "Ir", "Ir", "Ir", "Ir", "Ir", "Ir", "Ir", "Ir", "Ir", "Ir", "Ir", "Ir", "Ir", "Ir", "Ir", "Ir", "Ir", "Ir", "Ir", "Ir", "Ir", "Ir", "Ir", "Ir", "Ir", "Ir", "Ir", "Ir", "Ir", "Ir"], "positions_angstrom": [[-8.578, -5.43, 5.634], [-15.682, -5.43, 5.634], [-6.486, -0.395, 5.634], [-8.982, -1.136, 5.5], [-11.074, -6.171, 5.5], [-1.878, -1.136, 5.5], [-11.712, -1.904, 6.036], [-13.804, -6.939, 6.036], [-4.608, -1.904, 6.036], [-13.634, -4.142, 6.412], [-4.438, 0.892, 6.412], [-6.531, -4.142, 6.412], [-10.054, -1.877, 6.676], [-12.147, -6.912, 6.676], [-2.95, -1.877, 6.676], [-9.478, -3.591, 6.914], [-11.57, -8.626, 6.914], [-7.385, 1.444, 6.914], [-9.138, -6.584, 7.589], [-4.953, 3.486, 7.589], [-7.046, -1.549, 7.589], [-13.568, -3.242, 7.921], [-4.372, 1.792, 7.921], [-6.465, -3.242, 7.921], [-9.942, -0.999, 8.24], [-12.035, -6.034, 8.24], [-2.839, -0.999, 8.24], [-11.941, -3.136, 8.644], [-2.745, 1.899, 8.644], [-4.838, -3.136, 8.644], [-14.589, -4.162, 9.067], [-5.393, 0.873, 9.067], [-7.486, -4.162, 9.067], [-10.022, -4.692, 9.182], [-0.826, 0.343, 9.182], [-7.93, 0.343, 9.182], [-11.392, -1.084, 10.361], [-13.483, -6.179, 10.382], [-4.301, -1.145, 10.4], [-8.954, -6.747, 10.537], [-4.719, 3.256, 10.566], [-6.872, -1.738, 10.538], [-9.522, -2.783, 10.919], [-11.615, -7.784, 10.93], [-7.397, 2.261, 10.904], [-11.554, -4.909, 11.568], [-2.289, 0.026, 11.478], [-9.426, 0.107, 11.487], [-9.986, -7.656, 11.667], [-5.787, 2.369, 11.681], [-7.906, -2.617, 11.686], [-14.333, -4.264, 11.984], [-5.164, 0.708, 12.02], [-7.209, -4.246, 12.042], [-11.842, -2.183, 12.577], [-2.886, 2.421, 12.907], [-4.891, -2.349, 12.704], [-11.328, -3.851, 12.983], [-2.202, 0.782, 13.094], [-9.308, 1.024, 13.014], [-7.868, -1.653, 13.181], [-9.916, -6.757, 13.2], [-5.743, 3.316, 13.192], [-9.634, -3.844, 13.509], [-11.809, -9.033, 13.597], [-7.621, 1.173, 13.526], [-12.326, -4.292, 14.408], [-3.081, -0.179, 14.355], [-5.228, -4.74, 14.378], [-7.996, -5.535, 13.966], [-15.069, -5.607, 13.945], [-5.944, -0.516, 14.018], [-10.175, 0.295, 16.495], [-12.775, 4.129, 16.661], [-10.328, 2.956, 16.652], [-12.467, -1.199, 16.662], [-15.029, 2.647, 16.66], [-12.616, 1.495, 16.659], [-14.771, -2.667, 16.655], [-12.325, -3.882, 16.504], [-14.9, -0.012, 16.676], [-17.039, -4.136, 16.655], [-14.614, -5.341, 16.679], [-17.176, -1.507, 16.676], [-19.322, -5.61, 16.453], [-16.906, -6.823, 16.645], [-19.47, -2.96, 16.672], [-19.165, -8.286, 16.642], [-21.761, -4.428, 16.676], [-11.034, 1.569, 18.826], [-8.638, 0.398, 18.818], [-11.196, 4.244, 18.848], [-13.334, 0.097, 18.853], [-10.893, -1.078, 18.812], [-13.481, 2.763, 18.864], [-15.616, -1.382, 18.859], [-13.168, -2.586, 18.803], [-15.785, 1.287, 18.831], [-17.908, -2.864, 18.857], [-15.473, -4.047, 18.852], [-18.055, -0.196, 18.84], [-20.194, -4.348, 18.845], [-17.78, -5.53, 18.814], [-15.339, -6.713, 18.854], [-20.032, -6.99, 18.798], [-17.623, -8.192, 18.855], [-11.921, 2.867, 21.018], [-9.488, 1.682, 21.018], [-7.055, 0.498, 21.018], [-14.207, 1.386, 21.018], [-11.775, 0.202, 21.018], [-9.342, -0.983, 21.018], [-16.494, -0.094, 21.018], [-14.062, -1.279, 21.018], [-11.629, -2.464, 21.018], [-18.781, -1.575, 21.018], [-16.349, -2.76, 21.018], [-13.916, -3.945, 21.018], [-21.068, -3.056, 21.018], [-18.635, -4.241, 21.018], [-16.203, -5.426, 21.018], [-20.922, -5.722, 21.018], [-18.49, -6.906, 21.018], [-10.202, 0.3, 23.232], [-12.78, 4.151, 23.232], [-10.347, 2.966, 23.232], [-12.488, -1.18, 23.232], [-15.067, 2.67, 23.232], [-12.634, 1.485, 23.232], [-14.775, -2.661, 23.232], [-12.343, -3.846, 23.232], [-14.921, 0.004, 23.232], [-17.062, -4.142, 23.232], [-14.63, -5.327, 23.232], [-17.208, -1.477, 23.232], [-19.349, -5.623, 23.232], [-16.916, -6.808, 23.232], [-19.495, -2.957, 23.232], [-19.203, -8.288, 23.232], [-21.782, -4.438, 23.232]]}, "structure_relaxed_by_DFT": {"cell_angstrom": [[-5.011, 5.035, 0.0], [-11.289, -10.07, 0.0], [0.0, 0.0, 28.731]], "elements": ["Pb", "Pb", "Pb", "O", "O", "O", "O", "O", "O", "O", "O", "O", "W", "W", "W", "O", "O", "O", "O", "O", "O", "W", "W", "W", "O", "O", "O", "O", "O", "O", "O", "O", "O", "Pb", "Pb", "Pb", "Pb", "Pb", "Pb", "O", "O", "O", "O", "O", "O", "O", "O", "O", "W", "W", "W", "O", "O", "O", "O", "O", "O", "W", "W", "W", "O", "O", "O", "O", "O", "O", "O", "O", "O", "Pb", "Pb", "Pb", "Ir", "Ir", "Ir", "Ir", "Ir", "Ir", "Ir", "Ir", "Ir", "Ir", "Ir", "Ir", "Ir", "Ir", "Ir", "Ir", "Ir", "Ir", "Ir", "Ir", "Ir", "Ir", "Ir", "Ir", "Ir", "Ir", "Ir", "Ir", "Ir", "Ir", "Ir", "Ir", "Ir", "Ir", "Ir", "Ir", "Ir", "Ir", "Ir", "Ir", "Ir", "Ir", "Ir", "Ir", "Ir", "Ir", "Ir", "Ir", "Ir", "Ir", "Ir", "Ir", "Ir", "Ir", "Ir", "Ir", "Ir", "Ir", "Ir", "Ir", "Ir", "Ir", "Ir", "Ir", "Ir", "Ir", "Ir", "Ir"], "positions_angstrom": [[-8.578, -5.43, 5.634], [-15.682, -5.43, 5.634], [-6.486, -0.395, 5.634], [-8.982, -1.136, 5.5], [-11.074, -6.171, 5.5], [-1.878, -1.136, 5.5], [-11.712, -1.904, 6.036], [-13.804, -6.939, 6.036], [-4.608, -1.904, 6.036], [-13.634, -4.142, 6.412], [-4.438, 0.892, 6.412], [-6.531, -4.142, 6.412], [-10.054, -1.877, 6.676], [-12.147, -6.912, 6.676], [-2.95, -1.877, 6.676], [-9.478, -3.591, 6.914], [-11.57, -8.626, 6.914], [-7.385, 1.444, 6.914], [-9.138, -6.584, 7.589], [-4.953, 3.486, 7.589], [-7.046, -1.549, 7.589], [-13.568, -3.242, 7.921], [-4.372, 1.792, 7.921], [-6.465, -3.242, 7.921], [-9.942, -0.999, 8.24], [-12.035, -6.034, 8.24], [-2.839, -0.999, 8.24], [-11.941, -3.136, 8.644], [-2.745, 1.899, 8.644], [-4.838, -3.136, 8.644], [-14.589, -4.162, 9.067], [-5.393, 0.873, 9.067], [-7.486, -4.162, 9.067], [-10.022, -4.692, 9.182], [-0.826, 0.343, 9.182], [-7.93, 0.343, 9.182], [-11.389, -1.094, 10.346], [-13.472, -6.192, 10.38], [-4.296, -1.159, 10.395], [-8.969, -6.71, 10.5], [-4.723, 3.274, 10.535], [-6.865, -1.715, 10.49], [-9.516, -2.78, 10.861], [-11.621, -7.809, 10.925], [-7.397, 2.237, 10.883], [-11.535, -4.935, 11.475], [-2.246, -0.017, 11.444], [-9.4, 0.079, 11.418], [-9.982, -7.636, 11.637], [-5.782, 2.366, 11.648], [-7.901, -2.608, 11.631], [-14.284, -4.225, 11.94], [-5.134, 0.717, 11.966], [-7.183, -4.226, 11.977], [-11.844, -2.215, 12.534], [-2.86, 2.358, 12.868], [-4.877, -2.388, 12.635], [-11.331, -3.888, 12.913], [-2.175, 0.725, 13.071], [-9.292, 0.988, 12.957], [-7.885, -1.651, 13.125], [-9.94, -6.746, 13.168], [-5.747, 3.296, 13.166], [-9.638, -3.852, 13.434], [-11.798, -9.079, 13.626], [-7.623, 1.156, 13.508], [-12.339, -4.371, 14.314], [-3.116, -0.24, 14.285], [-5.259, -4.78, 14.286], [-7.956, -5.513, 13.906], [-15.002, -5.629, 13.866], [-5.887, -0.553, 13.973], [-10.193, 0.284, 16.436], [-12.796, 4.117, 16.561], [-10.352, 2.95, 16.546], [-12.488, -1.208, 16.558], [-15.044, 2.643, 16.558], [-12.639, 1.48, 16.558], [-14.784, -2.672, 16.557], [-12.338, -3.891, 16.452], [-14.919, -0.016, 16.577], [-17.055, -4.139, 16.545], [-14.635, -5.341, 16.573], [-17.189, -1.511, 16.576], [-19.341, -5.616, 16.427], [-16.917, -6.833, 16.548], [-19.485, -2.955, 16.567], [-19.188, -8.3, 16.538], [-21.785, -4.43, 16.567], [-11.054, 1.567, 18.713], [-8.642, 0.393, 18.7], [-11.21, 4.238, 18.739], [-13.342, 0.092, 18.743], [-10.912, -1.087, 18.71], [-13.499, 2.755, 18.75], [-15.634, -1.39, 18.739], [-13.193, -2.589, 18.707], [-15.795, 1.276, 18.719], [-17.926, -2.873, 18.735], [-15.49, -4.054, 18.743], [-18.07, -0.205, 18.738], [-20.21, -4.355, 18.726], [-17.792, -5.533, 18.697], [-15.357, -6.723, 18.746], [-20.058, -7.001, 18.686], [-17.642, -8.199, 18.743], [-11.937, 2.859, 20.912], [-9.504, 1.674, 20.912], [-7.071, 0.49, 20.912], [-14.224, 1.378, 20.912], [-11.791, 0.194, 20.912], [-9.358, -0.991, 20.912], [-16.51, -0.103, 20.912], [-14.078, -1.287, 20.912], [-11.645, -2.472, 20.912], [-18.797, -1.583, 20.912], [-16.365, -2.768, 20.912], [-13.932, -3.953, 20.912], [-21.084, -3.064, 20.912], [-18.652, -4.249, 20.912], [-16.219, -5.434, 20.912], [-20.938, -5.73, 20.912], [-18.506, -6.914, 20.912], [-10.218, 0.292, 23.126], [-12.796, 4.142, 23.126], [-10.364, 2.958, 23.126], [-12.505, -1.188, 23.126], [-15.083, 2.662, 23.126], [-12.65, 1.477, 23.126], [-14.792, -2.669, 23.126], [-12.359, -3.854, 23.126], [-14.937, -0.004, 23.126], [-17.078, -4.15, 23.126], [-14.646, -5.335, 23.126], [-17.224, -1.485, 23.126], [-19.365, -5.631, 23.126], [-16.932, -6.816, 23.126], [-19.511, -2.966, 23.126], [-19.219, -8.297, 23.126], [-21.798, -4.446, 23.126]]}, "notes_on_the_results": {"warnings": ["The ceramic's top, from which the height is taken, is at its highest O, and 0.25 Å above the bare face's. Of the atoms in its outer 1 Å, 4 of 9 O have risen by 0.11 to 0.25 Å and 1 of 1 W has risen by 0.18 Å. The rest have kept their heights within 0.1 Å."]}, "run_times": ["search of a film's placings with PET-MAD (140 atoms): 149 s on 16 vCPUs (AMD EPYC).", "r²SCAN+rVV10 relaxation of a slab, 5 runs (68 to 140 atoms): 53 to 582 s each on 16 vCPUs (AMD EPYC, Intel Xeon).", "r²SCAN+rVV10 levels of a slab (140 atoms): 108 s on 16 vCPUs (AMD EPYC)."]}